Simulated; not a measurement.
{"formula": "LaHfSn", "space_group": "P4/nmm", "property": "orbital make-up of the electronic states", "method": {"name": "r²SCAN, with Löwdin's projections of the states", "program": "our DFT code", "known_error": "In our tests on 61 crystals, our DFT code and VASP agreed within 0.05 eV on a centre and 1 point on a share nine times in ten, but another choice of orbitals often changes a share by 10 to 60% of itself, and typically moves a centre by 0.1 eV, or by 0.3 for an early metal's d and 0.7 for a metal's p."}, "notes": ["Our DFT code projects the states on free atoms' orbitals, made orthogonal by Löwdin's method, and our own script averages over energy, so counts and shares are approximate.", "A shell's centre is the mean energy of the middle 80% of its filled states, over all its element's atoms, and its marks are the means around their 10% and 90% points. Its count includes its share of the bonds, so a formally empty shell has one too.", "Energies are from the Fermi level, and states are counted down to −12 eV, or −17 for La 5d, Hf 5d, Sn 5s and Sn 5p. A shell may have gaps between its marks, so its centre is a mean and needn't be a level. Weight in a distant band can pull a mark far out, and the centre too.", "Densities of states are of both spins, and are converged to about 5%, except beside narrow peaks and in dips. Those at the Fermi level are averaged over about 0.1 eV, so beside a steep edge they take in its tail.", "The rest of the states lies in shells that aren't named, such as most elements' outer s, or in no orbital, as between the atoms. Most metals' empty p shells aren't projected on, so their neighbours' counts and shares take in part of that weight.", "The d shell of La is wide enough to take in part of the neighbours' states, so its weight in the filled states and at the Fermi level can be too high.", "The f shell of La is empty in the free atom, so its count is mixed in from other states, and its weight in the filled states and at the Fermi level depends much on the projection.", "These states are calculated without spin–orbit coupling, which would split Hf 5d and Sn 5p.", "The remaining notes are on the crystal's structure and ground state.", "r²SCAN can give a metal moments that are too large, or that the real one lacks, and can choose the wrong order."], "caution": "The crystal's structure or ground state is in some doubt; see the notes after the results.", "values": {"filled_shells": {"La 5d": {"electrons_per_atom": 2.2, "centre_eV": -1.48, "lower_mark_eV": -5.2, "upper_mark_eV": -0.3}, "La 4f": {"electrons_per_atom": 0.1, "centre_eV": -1.16, "lower_mark_eV": -3.5, "upper_mark_eV": -0.2}, "Hf 5d": {"electrons_per_atom": 2.9, "centre_eV": -1.44, "lower_mark_eV": -4.5, "upper_mark_eV": -0.3}, "Sn 5s": {"electrons_per_atom": 1.3, "centre_eV": -7.43, "lower_mark_eV": -8.0, "upper_mark_eV": -5.4}, "Sn 5p": {"electrons_per_atom": 3.1, "centre_eV": -2.05, "lower_mark_eV": -3.6, "upper_mark_eV": -0.8}}, "states_at_the_fermi_level_per_eV_per_atom": 0.53, "mean_states_per_eV_per_atom_in_ranges_from_the_fermi_level": {"−1.5 to 0 eV": 0.85, "−0.3 to 0 eV": 0.61, "0 to 0.3 eV": 0.53, "0 to 1.5 eV": 0.76}, "shares_at_the_fermi_level_percent": {"Hf 5d": 52, "La 5d": 30, "Sn 5p": 8, "La 4f": 3, "Sn 5s": 1, "the rest": 6}, "states_at_the_fermi_level_per_eV_per_atom_of_its_element": {"La 5d": 0.48, "La 4f": 0.055, "Hf 5d": 0.83, "Sn 5s": 0.008, "Sn 5p": 0.13}}, "structure": {"origin_choice": 2, "cell": {"a": 4.462, "c": 8.678}, "sites": [["La", "2c", 0.25, 0.25, 0.3487], ["Hf", "2a", 0.75, 0.25, 0], ["Sn", "2c", 0.25, 0.25, 0.761]], "relaxed_in": "r²SCAN", "starting_structure": "a calculated one from the Alexandria database"}, "ground_state": {"method": "r²SCAN", "program": "our DFT code", "energy_above_hull_meV_per_atom": 69, "magnetic_order": "ferromagnetic", "kind_of_order_is_decided_in_this_method": false}, "notes_on_the_results": {"notes": ["Within 1.5 eV of the Fermi level the density of states, per eV and atom and averaged over about 0.1 eV, is highest (1.63) at −0.50 eV. It stays above half of that from −0.88 to −0.28 eV. Within 1.5 eV of the Fermi level it is lowest (0.29) at −1.15 eV.", "The remaining notes are on the crystal's structure and ground state.", "The magnetic order is undecided, since the lowest states are too close to rank with confidence."]}, "run_times": {"this_property": ["Our DFT code, r²SCAN single point with density of states (12 atoms, 192 k-points, 900-point k-mesh for the density of states, spin-polarised): 99 s on 16 vCPUs (AMD EPYC)."]}}